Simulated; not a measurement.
{"formula": "SrSb2", "space_group": "P2_1/m", "property": "Mössbauer parameters", "of": {"nucleus": "121Sb"}, "method": {"name": "r²SCAN+rVV10", "program": "dft", "known_error": "These runs use's own PAW data, which differ from the ground state's."}, "notes": ["The parameters are for atoms at rest. Velocities are for the γ ray of 37.13 keV. The coupling is eQVzz, for the ground level's tabulated quadrupole moment Q of −543 mb (Stone, IAEA, INDC(NDS)-0833, 2021). A site's number counts its element's sites in the structure's order.", "Spin–orbit coupling is left out, which can move the gradients at and beside Sb. In our tests it moved some heavy elements' by next to nothing, and Bi's in Bi₂Se₃ by over half."], "caution": "The crystal's structure or ground state is in some doubt; see the notes after the results.", "structure": {"cell": {"a": 4.907, "b": 4.296, "c": 9.225, "beta": 100.89}, "sites": [["Sr", "2e", 0.1014, 0.25, 0.2143], ["Sb", "2e", 0.4372, 0.25, 0.8908], ["Sb", "2e", 0.6883, 0.25, 0.4808]], "relaxed_in": "r²SCAN+rVV10", "starting_structure": "a calculated one from the Materials Project"}, "values": {"sites": {"Sb1": {"isomer_shift_mm_per_s": -0.95, "quadrupole_coupling_mm_per_s": 21.25, "Vzz_1e21_V_per_m2": -48.5, "asymmetry": 0.0, "Vzz_axis": "at 90° to its shortest bond (to Sb)"}, "Sb2": {"isomer_shift_mm_per_s": -1.18, "quadrupole_coupling_mm_per_s": 18.06, "Vzz_1e21_V_per_m2": -41.2, "asymmetry": 0.3, "Vzz_axis": "at 90° to its shortest bond (to Sb)"}}, "mean_isomer_shift_mm_per_s": -1.06}, "ground_state": {"method": "r²SCAN+rVV10", "program": "dft", "energy_above_hull_meV_per_atom": 0, "magnetic_order": "none"}, "notes_on_the_results": {"notes": ["By Löwdin's projections in the DFT code, Sb1's valence shell holds 1.59 s and 3.46 p electrons, of which the p orbital along the axis of Vzz holds 1.48 electrons, and the two across it 0.99 each on average; Sb2's valence shell holds 1.64 s and 3.40 p electrons, of which the p orbital along the axis of Vzz holds 1.42 electrons, and the two across it 0.99 each on average. These counts move charge from anions to cations, so they compare only between sites with like neighbours, and to about 0.03 electron. In our tests such counts followed large changes of a gradient, but not always those of about 10%. In a few test crystals an s electron was worth about −19 mm/s of shift, and a p electron +1.", "The isomer shift is against InSb, from the density at the nucleus by a straight line that is fitted to the measured shifts of 16 sites. How well it ranks similar crystals hasn't been tested.", "The remaining notes are on the crystal's structure and ground state.", "Learned potentials relaxed some other structures of this formula and put them higher, and DFT didn't calculate them, so one may still be lower.", "The ground state's bands, in r²SCAN+rVV10, touch or overlap only slightly, and that functional can close a real gap."]}, "run_times": {"this_property": ["r²SCAN+rVV10 single point with electric field gradients (6 atoms, 2,156 k-points): 5.7 min on 4 vCPUs (Intel Xeon).", "r²SCAN+rVV10 single point with electric field gradients on a coarser k-mesh as a check (6 atoms, 1,040 k-points): 1.7 min on 4 vCPUs (Intel Xeon).", "r²SCAN+rVV10 single point (6 atoms, 216 k-points): 12 s on 4 vCPUs (AMD EPYC).", "Together these used 30 vCPU-minutes."]}}